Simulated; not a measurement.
{"formula": "MgZrIrPd", "space_group": "F-43m", "property": "plasma frequency and Fermi velocity", "method": {"name": "r²SCAN", "program": "The DFT code and BoltzTraP2 26.3.1", "known_error": "In our tests on 28 metals, its plasma frequencies missed the measured ones by 13% in the median and were mostly too high, most of all in the magnets Fe and FeSn, at 1.7 and 2.6 times the measured."}, "notes": ["BoltzTraP2 interpolated the bands from 120 irreducible k-points. The sums over the Fermi surface are at 300 K, without spin–orbit coupling. The plasma frequency is Drude's, unscreened. All electrons are taken to have one mean free path λ, which isn't calculated. Correlations that make electrons heavier are left out."], "values": {"plasma_frequency_eV": 5.68, "rms_fermi_velocity_1e5_m_per_s": 6.43, "resistivity_times_mean_free_path_1e-16_ohm_m2": 10.1}, "structure": {"cell": {"a": 6.45}, "sites": [["Mg", "4a", 0, 0, 0], ["Zr", "4b", 0.5, 0.5, 0.5], ["Ir", "4c", 0.25, 0.25, 0.25], ["Pd", "4d", 0.75, 0.75, 0.75]], "relaxed_in": "r²SCAN", "starting_structure": "a calculated one from the Alexandria database"}, "ground_state": {"method": "r²SCAN", "program": "dft", "energy_above_hull_meV_per_atom": 67, "magnetic_order": "none"}, "notes_on_the_results": {"notes": ["On their own k-mesh, these sums have 0.50 states per eV and atom at the Fermi level."]}, "run_times": {"this_property": ["r²SCAN single point with band energies, 3 runs (4 atoms, 9×9×9 k-mesh): from 7 s (bands at 47 k-points) to 19 s (bands at 320 k-points) on 4 vCPUs, summing to 43 s.", "BoltzTraP2, band interpolation and Boltzmann transport, 2 runs (4 atoms, 3 bands): 5 s (120 irreducible k-points) and 6 s (47 irreducible k-points) on 4 vCPUs (AMD EPYC).", "Together these used 3.6 vCPU-minutes."]}}